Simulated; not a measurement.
{"material": "amorphous Si₆₁Al₁₅Mg₁₃B₁₁ oxynitride with 61% N", "nominal_atomic_percent": {"Al": 6.43, "B": 4.71, "Mg": 5.57, "N": 34.86, "O": 22.29, "Si": 26.14}, "how_its_cells_were_made": "The learned potential PET-MAD-S 1.6 cooled 6 melts of about 100 atoms (starting temperature 3800 to 4400 K) at 100 to 120 K/ps, with its pressure corrected to DFT's, to 45% of their starting temperature, and then to 300 K in a few ps. VASP, in r²SCAN+rVV10 without spin, then relaxed each glass's atoms and volume at 0 K. Springs kept the hot anions from pairing. So fast a quench leaves more disorder than a real glass has, and the composition may really crystallise or unmix.", "cell": "Number 6 of 6. One cell's values scatter about the glass's.", "atoms_in_the_cell": {"Al": 6, "B": 4, "Mg": 6, "N": 34, "O": 22, "Si": 26}, "structure": {"method": "A learned potential's quench, last relaxed in r²SCAN+rVV10 by our DFT code.", "cubic_cell_side_angstrom": 10.321, "positions_angstrom": {"Al": [[4.88, 8.46, 7.26], [8.37, 2.69, 7.09], [6.13, 0.82, 1.72], [1.38, 2.15, 0.8], [4.72, 2.08, 4.21], [7.24, 8.95, 6.41]], "B": [[2.48, 5.88, 9.63], [5.34, 7.13, 5.05], [4.1, 5.94, 7.9], [2.92, 0.94, 2.45]], "Mg": [[4.57, 9.65, 3.78], [7.16, 3.91, 2.35], [4.36, 0.15, 9.99], [7.78, 0.61, 4.18], [5.94, 3.61, 8.92], [7.46, 0.65, 8.99]], "N": [[4.05, 1.28, 1.5], [4.23, 7.96, 4.77], [0.96, 2.81, 4.34], [9.24, 6.66, 4.64], [0.66, 5.04, 5.94], [8.8, 4.0, 3.62], [7.97, 8.82, 8.16], [1.87, 6.18, 0.58], [3.56, 7.05, 7.24], [0.85, 10.26, 4.7], [9.39, 0.21, 0.24], [9.79, 8.78, 2.53], [10.16, 8.04, 9.87], [9.41, 5.47, 0.09], [8.72, 1.9, 5.49], [7.75, 4.71, 6.26], [9.47, 1.25, 2.96], [0.24, 9.81, 7.82], [1.55, 1.47, 9.35], [6.22, 7.35, 6.26], [1.86, 1.3, 6.54], [3.21, 4.49, 4.94], [5.69, 10.03, 6.58], [2.52, 3.55, 1.38], [4.67, 2.46, 5.96], [5.01, 4.92, 7.3], [6.68, 2.13, 7.8], [9.95, 2.78, 0.63], [2.53, 3.63, 7.56], [7.63, 8.2, 0.54], [3.22, 1.08, 3.88], [5.62, 5.75, 4.62], [9.91, 3.84, 8.14], [1.6, 0.62, 2.0]], "O": [[7.29, 7.6, 3.14], [2.56, 9.17, 6.53], [5.16, 8.95, 2.01], [8.3, 9.14, 4.98], [7.44, 10.0, 2.31], [4.04, 1.28, 8.26], [7.71, 3.99, 9.72], [10.06, 7.28, 7.18], [9.08, 1.55, 8.41], [7.42, 2.14, 1.55], [1.51, 7.37, 5.13], [5.37, 8.48, 8.99], [3.74, 5.71, 9.24], [1.34, 5.81, 8.72], [5.9, 0.97, 3.62], [6.17, 0.4, 0.02], [6.9, 5.52, 1.42], [5.12, 3.5, 0.29], [1.27, 5.24, 3.18], [4.94, 3.51, 3.03], [3.72, 5.72, 2.5], [6.98, 6.38, 9.13]], "Si": [[2.94, 7.75, 5.82], [6.32, 5.57, 6.26], [8.96, 1.59, 1.34], [4.11, 2.98, 1.34], [6.92, 8.02, 9.3], [8.59, 5.06, 4.85], [1.81, 1.41, 4.83], [6.72, 8.58, 1.95], [2.48, 1.91, 7.98], [3.86, 3.86, 6.44], [0.2, 6.68, 5.76], [10.32, 0.75, 9.04], [1.52, 4.38, 4.55], [0.33, 10.28, 3.04], [0.98, 4.45, 7.55], [9.38, 3.84, 9.75], [2.28, 5.17, 1.9], [9.23, 8.9, 0.81], [8.72, 8.05, 3.78], [0.36, 6.46, 10.12], [9.66, 8.45, 8.24], [4.38, 4.99, 3.77], [9.53, 2.54, 4.19], [5.4, 1.34, 7.08], [1.19, 10.07, 6.42], [7.68, 5.56, 0.06]]}}, "density": {"method": "The volume that VASP's r²SCAN+rVV10 gave after the learned potential's quench.", "known_error": "It was 4% from the measured density (root mean square) in 45 oxide glasses and dense films.", "g_per_cm3": 2.88}, "thermal_conductivity": {"method": "Calculated by the harmonic theory of Allen and Feldman, in r²SCAN+rVV10 without spin, by our plane-wave PAW DFT code. That relaxed the cell's atoms again at its volume, to 0.003 eV/Å, and found its force constants by perturbation theory, at 500 eV and Γ. They were interpolated to 4×4×4 wavevectors, with the long-ranged forces of the Born charges. A mode's diffusivity sums its couplings to the others by the heat flux, and we gave that sum's delta function a Gaussian's standard deviation of 1.7 meV, which is four spacings of the lower half of the modes. The modes have Bose–Einstein statistics, and the structure is frozen at every temperature. Anharmonicity, the long free paths of sound waves, any electrons' heat and a film's interfaces are left out.", "known_error": "It usually reads low, and it failed its check on films. For about 55 bulk oxide glasses at room temperature, it gave a median 0.8 of the measured value, and 0.65 to 1.1 for eight in ten. About a quarter of those were measured as diffusivities, which we multiplied by our own heat capacities. For 19 oxide and nitride films the median was 0.8 too, but that range was 0.5 to 1.6, and it predicted the changes between one laboratory's films no better than assuming none. In–Zn and In–Ga–Zn oxides read 0.45 to 0.75, and no oxide of Hf or Zr could be checked. Other temperatures are nearly unchecked, and the cold values can be much lower still, as Si₃N₄'s was at 100 K.", "at_300_k_w_per_m_k": 1.19, "along_x_y_and_z_at_300_k_w_per_m_k": [1.18, 1.16, 1.22], "by_temperature_w_per_m_k": {"100 K": 0.464, "150 K": 0.73, "200 K": 0.93, "250 K": 1.08, "300 K": 1.19, "400 K": 1.33, "500 K": 1.42, "600 K": 1.48}}, "dielectric_response": {"method": "Perturbation theory in r²SCAN+rVV10 by our DFT code, on a shifted 2×2×2 mesh, with the ions' part from the harmonic modes at Γ. One soft mode can dominate that part in a cell.", "known_error": "These weren't themselves checked against measurements. In 356 oxide cells both constants were a median 2% above those of a method in VASP, whose static constant erred by about 25% against measured oxides. That one was 1.6 to 1.8 times too high for five of nine films with much La or Zr, and only 0.4 to 0.6 of the four highest measured constants, those of Nb₂O₅, SrTa₂O₆, LaLuO₃ and a bismuth borate.", "electronic_dielectric_constant": 3.44, "static_dielectric_constant": 8.95, "mean_born_charges_e": {"Al": 2.8, "B": 1.98, "Mg": 2.13, "N": -2.28, "O": -1.91, "Si": 3.16}}, "run_times": ["r²SCAN+rVV10 relaxation, perturbation theory with a field and Allen–Feldman sums in our DFT code (98 atoms): 382 s on 16 vCPUs (AMD EPYC)."]}